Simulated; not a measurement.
{"formula": "Mg2Ag5Zn", "space_group": "Pbam", "property": "electric field gradients and quadrupole couplings", "method": {"name": "r²SCAN", "program": "dft", "known_error": "In our tests on 74 crystals, 83 quadrupole couplings of various elements lay typically 10% from the measured ones, and within 25% four times in five, though small ones can be far off."}, "notes": ["The gradients are for atoms at rest. Vzz is the tensor's principal value of largest size. A coupling is the size of eQVzz/h, for the isotope's tabulated quadrupole moment Q (Stone, IAEA, INDC(NDS)-0833, 2021). A site's number counts its element's sites in the structure's order."], "caution": "Some of these results are doubtful; see the notes after them.", "structure": {"cell": {"a": 5.751, "b": 11.449, "c": 4.152}, "sites": [["Mg", "4g", 0.2201, 0.1304, 0], ["Ag", "2b", 0, 0, 0.5], ["Ag", "4g", 0.2192, 0.3838, 0], ["Ag", "4h", 0.032, 0.7453, 0.5], ["Zn", "2d", 0, 0.5, 0.5]], "relaxed_in": "r²SCAN", "starting_structure": "a calculated one from the Alexandria database"}, "values": {"sites": {"Mg": {"Vzz_1e21_V_per_m2": -0.18, "asymmetry": 0.21, "isotope": "25Mg", "quadrupole_coupling_size_MHz": 0.869, "highest_NQR_line_MHz": 0.258}, "Ag1": {"Vzz_1e21_V_per_m2": -2.79, "asymmetry": 0.89}, "Ag2": {"Vzz_1e21_V_per_m2": 2.22, "asymmetry": 0.83}, "Ag3": {"Vzz_1e21_V_per_m2": -2.71, "asymmetry": 0.24}, "Zn": {"Vzz_1e21_V_per_m2": 0.52, "asymmetry": 0.23, "Vzz_axis": "towards a neighbouring Ag", "isotope": "67Zn", "quadrupole_coupling_size_MHz": 1.55, "highest_NQR_line_MHz": 0.459}}}, "ground_state": {"method": "r²SCAN", "program": "dft", "energy_above_hull_meV_per_atom": 11, "magnetic_order": "none"}, "notes_on_the_results": {"notes": ["At Zn, a coarser mesh of k-points changes the gradient by 6%.", "At Mg, Ag1, Ag2 and Ag3, a coarser mesh of k-points may change the gradient by up to a quarter, or by 0.04 × 10²¹ V/m² where it is small.", "Where the asymmetry is near 1, Vzz's sign and axis say little."]}, "run_times": {"this_property": ["r²SCAN single point with electric field gradients, 2 runs (16 atoms): 17 s (324 k-points) and 26 s (704 k-points) on 16 vCPUs (AMD EPYC)."]}}